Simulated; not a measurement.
{"step": "cyclo[CCCH2CHCCHCH2CH]* + O* → cyclo[CCCH2CHCCCH2CH]* + OH*", "face": "Ir(111)", "about": "Part of a network of reactions for the thermal atomic layer deposition of Ir on itself. The slab was cut from the crystal at rev-vdW-DF2's lattice (a = 3.859 Å), and is 11.1 Å thick, with its lowest 67% of atoms held. In rev-vdW-DF2's tests of this slab with Cl, CO and an adatom, a finer k-mesh than the energies' moved an energy of adsorption by up to 0.02 eV (1.0%), a wider cell (where the site was the same) by 0.05 eV (2.3%), and more held layers by 0.06 eV (2.9%), where the percentages are of those energies' mean size.", "method": "Plane-wave PAW DFT in our DFT code. rev-vdW-DF2 made the structures and vibrations, from starts that learned potentials proposed, and r²SCAN+rVV10, optB88-vdW and RPBE are single points on those structures. optB88-vdW is close kin to rev-vdW-DF2, so their agreement shows little, and RPBE has no dispersion, so it binds large fragments too weakly. A star marks what is adsorbed. Each fragment is alone in its cell on a clean face, where a film that grows is crowded and rough. Energies are electronic, with no zero-point energy unless they say so. The slab is Ir96, with its lowest 64 atoms held, in a cell of 1.03 nm² by 27.5 Å, with a dipole correction. Its k-mesh is 2×2 shifted for structures and 3×3 shifted for energies, which are extrapolated from a Gaussian smearing of 0.2 eV. Each energy had a search for lower electronic states. rev-vdW-DF2's also tested for a magnet, and the other methods have spin only where it found one. Wavenumbers are with the slab held still, so by the reduced mass the stretch of a bond to one of its atoms is too low, by up to about half where that atom is much the lighter. Reactants and products are each at their lowest found, and apart, from runs that aren't among those timed here. Atoms count as bonded within 1.22 times the sum of their covalent radii plus 0.1 Å, and hollows of different stacking aren't told apart.", "search": "The learned potential PET-MAD began 18 scans and 40 guesses with the bonds half made, and refined the lowest, which it also tried at 24 other places. Another learned potential climbed from 32 copies of the lowest tops. DFT tried 4 of the lowest paths, and a lower one may exist. Moves between sites and conformers are taken to be faster than the step. One calculator jumped between all these structures, which is the likely cause of any warning on its trajectory's energy.", "known_errors": ["Against 15 barriers of small molecules on Ru, Rh, Ir and NiAl, derived from measurements (three are those of functionals that match molecular beams, one of them RPBE), the mean absolute error was 0.41 eV (46% of the mean size) in rev-vdW-DF2, 0.50 (55%) in r²SCAN+rVV10, 0.35 (39%) in optB88-vdW and 0.16 (18%) in RPBE. On average rev-vdW-DF2 put the 7 from the gas 0.56 eV (77%) too low, the 5 splittings on the surface 0.29 eV (31%) too low and the 3 recombinations 0.28 eV (22%) too high. In rev-vdW-DF2, 29 differences between them of over 0.2 eV (0.87 on average) were 58% off, and 86% had the right sign. So rev-vdW-DF2 missed our pass mark (0.2 eV and 25%, with differences under 50% off and 85% right in sign). RPBE met it. Trends between faces are barely tested. No measured case had a halogen, a precursor or a large ligand, or was on Mo or a silicide.", "A random 162 steps were searched again on PET-MAD alone, about three times as hard and from another seed. In rev-vdW-DF2 its top was over 0.1 eV lower (about 14% of a typical barrier) in 24, and that much higher in 11. Only 10 of the lower ones were converged saddles that lead to the products, and those were at most 0.5 eV lower.", "As a test of the program alone, VASP made r²SCAN+rVV10 single points on the same structures for 1099 steps of smaller fragments without spin. Its barriers differed from our DFT code's by a mean 0.004 eV (0.6% of their mean size), and by at most 0.03."], "outcome": "The top is a saddle that was converged on DFT's forces, with a negative curvature along its mode. DFT relaxations from its two sides gave the structures before and after it. Those could stop at 0.05 eV/Å, so either may be a shelf and no true minimum.", "top_above_the_reactants_eV": {"rev-vdW-DF2": 1.5, "r²SCAN+rVV10": 1.66, "optB88-vdW": 1.51, "RPBE": 1.46, "range": "0.20 eV, 13% of their mean size (0.16 eV without RPBE)"}, "reaction_energy_eV": {"rev-vdW-DF2": 0.15, "r²SCAN+rVV10": 0.07, "optB88-vdW": 0.2, "RPBE": 0.16, "range": "0.13 eV, 90% of their mean size (0.13 eV without RPBE)", "signs": "agree"}, "rates": {"about": "By transition-state theory, at kT/h over the highest in free energy of the top and the two sides, with no tunnelling, diffusion or count of equivalent paths. Where two fragments meet, a constant is per site, and is to be multiplied by both coverages. The adsorbate's atoms vibrate harmonically on a rigid slab, with imaginary modes and those under 50 cm⁻¹ raised to that, which understates the entropy of what is loosely bound.", "°C": [200, 300, 400], "forward": {"rev-vdW-DF2_zero_point_change_to_the_top_eV": -0.16, "rev-vdW-DF2_prefactor_over_the_top_at_300_°C_per_s": "1.8e+13", "log10_rate_constant_per_s": {"rev-vdW-DF2": [-1.0, 1.5, 3.3], "r²SCAN+rVV10": [-2.8, 0.1, 2.1], "optB88-vdW": [-1.2, 1.4, 3.2], "RPBE": [-0.6, 1.9, 3.6], "range": [2.2, 1.8, 1.5], "range_without_RPBE": [1.8, 1.4, 1.2]}}, "backward": {"rev-vdW-DF2_zero_point_change_to_the_top_eV": -0.16, "rev-vdW-DF2_prefactor_over_the_top_at_300_°C_per_s": "8.7e+12", "log10_rate_constant_per_s": {"rev-vdW-DF2": [0.3, 2.6, 4.1], "r²SCAN+rVV10": [-2.3, 0.4, 2.3], "optB88-vdW": [0.7, 2.9, 4.4], "RPBE": [0.8, 2.9, 4.5], "range": [3.1, 2.5, 2.2], "range_without_RPBE": [3.0, 2.5, 2.1]}}}, "in_rev-vdW-DF2": {"apart": {"cyclo[CCCH2CHCCHCH2CH]*": "C to 2 Ir (×3); C to 1 Ir (×3)", "O*": "O to 3 Ir", "cyclo[CCCH2CHCCCH2CH]*": "C to 2 Ir (×4); C to 1 Ir (×2)", "OH*": "O to 2 Ir"}, "along_the_path": {"before": {"eV_against_the_top_on_the_structures_mesh": -0.48, "parting_C9–H10_Å": 1.11, "forming_H10–O16_Å": 2.26, "bonded": "C to 2 Ir (×3); C to 1 Ir (×3); O to 1 Ir"}, "top": {"eV_against_the_top_on_the_structures_mesh": 0.0, "parting_C9–H10_Å": 1.33, "forming_H10–O16_Å": 1.33, "bonded": "C to 2 Ir (×3); C to 1 Ir (×3); O to 1 Ir"}, "after": {"eV_against_the_top_on_the_structures_mesh": -1.23, "parting_C9–H10_Å": 3.14, "forming_H10–O16_Å": 0.98, "bonded": "C to 2 Ir (×4); C to 1 Ir (×2); O to 1 Ir"}}, "at_the_top": {"bonds_to_the_slab_Å": {"C1–Ir(s)": [2.02, 2.21], "C2–Ir(s)": [2.05, 2.24], "C6–Ir(s)": [2.2], "C8–Ir(s)": [2.01, 2.21], "C9–Ir(s)": [2.13], "C14–Ir(s)": [2.2], "O16–Ir(s)": [1.86]}, "own_bonds_Å": {"C1–C2": 1.42, "C2–C3": 1.51, "C3–C6": 1.53, "C6–C8": 1.5, "C8–C9": 1.46, "C9–H10": 1.33, "C9–C11": 1.52, "C1–C14": 1.48, "C11–C14": 1.55}, "bader_charge_e": -1.09, "bader_charges_e": {"C1": -0.23, "C2": -0.17, "C3": 0.06, "C6": -0.06, "C8": -0.24, "C9": -0.22, "C11": 0.05, "C14": -0.07, "O16": -0.74}, "work_function_eV": {"clean": 5.75, "with_it": 4.84}, "d_band_centre_of_the_bonded_atoms_when_clean_eV": -2.13, "largest_move_of_a_slab_atom_Å": 0.19, "wavenumbers_cm-1": "1459i 137 190 223 249 286 302 322 378 397 405 440 445 467 514 620 637 668 684 725 808 818 868 880 908 938 948 981 1008 1037 1060 1111 1142 1177 1180 1218 1267 1279 1321 1338 1405 1428 2885 2909 2968 2974 2985 2995", "structure_Å": "C1 0.00 0.00 1.61; C2 -0.58 -1.29 1.73; C3 -1.57 -1.74 2.78; H4 -1.41 -2.80 3.03; H5 -1.47 -1.15 3.71; C6 -2.94 -1.54 2.13; H7 -3.79 -1.90 2.72; C8 -3.12 -0.15 1.58; C9 -2.83 1.23 1.93; H10 -4.02 1.79 2.18; C11 -1.65 1.61 2.82; H12 -1.68 1.05 3.78; H13 -1.71 2.68 3.07; C14 -0.28 1.36 2.13; H15 0.56 1.79 2.70; O16 -5.27 2.20 2.01; Ir(s) -1.55 -0.18 0.04; Ir(s) 1.26 -0.13 0.04; Ir(s) -0.11 -2.51 0.15; Ir(s) -2.96 -2.54 0.17; Ir(s) -4.31 -0.19 -0.03; Ir(s) -2.86 2.23 0.05; Ir(s) -0.14 2.26 0.13; Ir(s) -5.60 2.23 0.18"}}, "run_times": ["a search for a fragment's poses with the learned potential PET-MAD (111 atoms): 572 s on 16 vCPUs (AMD EPYC).", "a search for a step's saddles with the learned potential PET-MAD (112 atoms): 554 s on 16 vCPUs (AMD EPYC).", "rev-vdW-DF2 search for a saddle and its ends in our DFT code, with the learned potential PET-MAD choosing the steps, 2 runs (112 atoms): 777 to 1,326 s each on 16 vCPUs (AMD EPYC).", "rev-vdW-DF2 relaxation of a slab in our DFT code (96 atoms): 58 s on 16 vCPUs (AMD EPYC).", "rev-vdW-DF2 single point on a slab in our DFT code, with a search for lower electronic states, 3 runs (96 to 112 atoms): 30 to 814 s each on 16 vCPUs (AMD EPYC).", "r²SCAN+rVV10 single point on a slab in our DFT code, with a search for lower electronic states, 2 runs (96 to 112 atoms): 206 to 242 s each on 16 vCPUs (AMD EPYC).", "optB88-vdW single point on a slab in our DFT code, with a search for lower electronic states, 2 runs (96 to 112 atoms): 52 to 106 s each on 16 vCPUs (AMD EPYC).", "RPBE single point on a slab in our DFT code, with a search for lower electronic states, 2 runs (96 to 112 atoms): 39 to 88 s each on 16 vCPUs (AMD EPYC).", "searches for saddles and their ends with a learned potential, and not DFT (112 atoms): 6 s on one shared H100.", "rev-vdW-DF2 force constants of an adsorbate by finite differences in our DFT code, 3 runs (112 atoms): 632 to 1,203 s each on 16 vCPUs (AMD EPYC)."]}